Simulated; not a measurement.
{"formula": "CuAlF6", "space_group": "R-3", "property": "band gap and magnetic moments under pressure", "method": {"name": "r²SCAN, from cells of slightly less and more volume with the shape and atoms relaxed, at 0 K", "program": "dft", "known_error": "In our tests of r²SCAN on nine mostly stiff crystals without moments, the gap's dE/d ln V was on average 1.0 eV from the measured one and its dE/dP 7 meV per GPa, though a soft crystal's error per GPa can be many times that, and those tests say nothing of a magnet's slopes."}, "notes": ["The remaining notes are on the crystal's structure and ground state.", "r²SCAN can choose the wrong magnetic order, or give one to a crystal that really has none."], "caution": "Some of these results are doubtful; see the notes after them.", "values": {"gap_slope_with_pressure_meV_per_GPa": null, "gap_slope_with_log_volume_eV": null, "least_direct_gap_slope_with_log_volume_eV": -2.06, "log_moment_slope_with_log_volume": -0.01, "hydrostatic_bulk_modulus_GPa": 51.2}, "structure": {"cell": {"a": 4.801, "c": 12.782}, "sites": [["Cu", "3a", 0, 0, 0], ["Al", "3b", 0, 0, 0.5], ["F", "18f", 0.0078, 0.3796, 0.248]], "relaxed_in": "r²SCAN", "starting_structure": "a calculated one from the Alexandria database"}, "ground_state": {"method": "r²SCAN", "program": "dft", "energy_above_hull_meV_per_atom": 37, "band_gap_eV": 2.0, "magnetic_order": "ferromagnetic"}, "notes_on_the_results": {"notes": ["With 2% less and more volume (steps of 0.02 in ln V), and the shape and atoms relaxed, in the same magnetic order, the pressure changes by +1.06 and −0.99 GPa, which is a bulk modulus of 51.2 GPa. Each 1% of volume changes a by 0.49% and c by 0.02%.", "The r²SCAN gap changes by +15 meV when squeezed and by −27 meV when stretched. Those make no single slope, as the bottom of the conduction bands moves to another k-point when stretched. The squeezed side alone gives a dE/d ln V of −0.75 eV and the stretched side −1.35, and neither counts as a result.", "The least direct gap changes by +40 meV when squeezed and by −43 meV when stretched, so its dE/d ln V is −2.06 eV and its dE/dP is 40.2 meV per GPa.", "The integral of the spin density's size, which is 0.27 μB per atom, changes by +0.02% when squeezed and by −0.02% when stretched, so d ln m/d ln V is −0.01. The net moment doesn't change.", "The remaining notes are on the crystal's structure and ground state.", "Without a U, the gap in r²SCAN of a compound with moments on an open d shell can be several times too narrow."]}, "run_times": {"this_property": ["r²SCAN relaxation in a fixed cell, 5 runs (8 atoms, 448 k-points, spin-polarised): from 9 s (1 step) to 17 s (4 steps) on 16 vCPUs (AMD EPYC), summing to 58 s.", "r²SCAN single point with band energies, 3 runs (8 atoms, 448 k-points, spin-polarised): from 12 s (bands at 42 k-points) to 13 s (bands at 41 k-points) on 4 vCPUs (AMD EPYC), summing to 38 s.", "Together these used 18 vCPU-minutes."]}}